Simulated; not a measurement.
{"formula": "C17H18ClNO", "space_group": "P-1", "property": "Bader charges", "method": {"name": "r²SCAN+rVV10, with Bader's analysis of the density", "program": "our DFT code", "known_error": "In our tests on over 100 crystals, our DFT code's and VASP's mean charges of an element differed by 0.01 e in the median, and by about 0.3 e at most, in perchlorates, where our DFT code's match a calculation with all the electrons."}, "notes": ["Sites are numbered by element in the order of the structure's list, and are given only where an element's atoms differ by 0.05 e or more.", "A Bader charge is not an oxidation state: in a salt it's usually smaller, and in an alloy it also counts how the atoms share the space.", "Our own script averages the atoms' charges, and gives any maximum of the density on a bond between two like atoms of a non-metal or metalloid to those atoms.", "The remaining notes are on the crystal's structure and ground state.", "In a crystal of molecules, the gap in r²SCAN+rVV10 was typically 35 to 45% narrower than by G₀W₀ in our tests."], "structure": {"cell": {"a": 8.159, "b": 8.998, "c": 10.036, "alpha": 83.77, "beta": 89.72, "gamma": 75.25}, "sites": [["C", "2i", 0.0176, 0.2508, 0.0333], ["C", "2i", 0.0112, 0.0782, 0.2355], ["C", "2i", 0.0845, 0.1139, 0.1152], ["C", "2i", 0.1344, 0.8189, 0.7262], ["C", "2i", 0.1284, 0.6474, 0.9278], ["C", "2i", 0.1739, 0.2255, 0.4892], ["C", "2i", 0.2045, 0.6833, 0.8086], ["C", "2i", 0.2391, 0.4278, 0.6188], ["C", "2i", 0.2992, 0.2582, 0.5874], ["C", "2i", 0.3094, 0.1488, 0.7166], ["C", "2i", 0.3617, 0.5229, 0.2377], ["C", "2i", 0.377, 0.4702, 0.6894], ["C", "2i", 0.3901, 0.7206, 0.4018], ["C", "2i", 0.4508, 0.598, 0.3193], ["C", "2i", 0.4614, 0.2977, 0.0903], ["C", "2i", 0.4746, 0.2319, 0.5231], ["C", "2i", 0.48, 0.412, 0.1813], ["H", "2i", 0.0467, 0.2452, 0.5302], ["H", "2i", 0.0772, 0.276, 0.9398], ["H", "2i", 0.0681, -0.028, 0.2984], ["H", "2i", 0.1242, 0.4435, 0.6785], ["H", "2i", 0.1918, 0.8426, 0.6312], ["H", "2i", 0.167, 0.2991, 0.3941], ["H", "2i", 0.183, 0.1563, 0.7563], ["H", "2i", 0.2127, 0.1051, 0.4675], ["H", "2i", 0.1852, 0.5413, 0.9906], ["H", "2i", 0.2038, 0.5047, 0.525], ["H", "2i", 0.226, 0.548, 0.224], ["H", "2i", 0.3278, 0.3011, 0.0788], ["H", "2i", 0.3622, 0.029, 0.6969], ["H", "2i", 0.3891, 0.1737, 0.7939], ["H", "2i", 0.4605, 0.2984, 0.4235], ["H", "2i", 0.4725, 0.8201, 0.8696], ["H", "2i", 0.4765, 0.8897, 0.4926], ["H", "2i", 0.512, 0.3203, -0.009], ["O", "2i", 0.2384, 0.7812, 0.416], ["N", "2i", 0.3599, 0.5822, 0.7732], ["Cl", "2i", 0.2643, 0.9836, 0.0659]], "relaxed_in": "r²SCAN+rVV10", "starting_structure": "a measured one from the Crystallography Open Database"}, "values": {"mean_charges_e": {"C": 0.12, "H": 0.04, "O": -1.23, "N": -1.35, "Cl": -0.25}, "charges_of_unlike_sites_e": {"C1": 0.01, "C2": 0.01, "C3": 0.04, "C4": -0.01, "C5": -0.01, "C6": -0.03, "C7": 0.35, "C8": 0.03, "C9": 0.1, "C10": -0.03, "C11": -0.03, "C12": 0.4, "C13": 0.99, "C14": -0.03, "C15": -0.01, "C16": -0.04, "C17": 0.32, "H1": 0.04, "H2": 0.07, "H3": 0.14, "H4": 0.02, "H5": 0.12, "H6": 0.0, "H7": 0.0, "H8": 0.01, "H9": 0.07, "H10": 0.05, "H11": 0.06, "H12": 0.03, "H13": 0.0, "H14": 0.01, "H15": 0.05, "H16": 0.04, "H17": 0.02, "H18": 0.05}, "mean_basin_volumes_Å3": {"C": 9.5, "H": 6.8, "O": 18.5, "N": 11.0, "Cl": 30.7}}, "ground_state": {"method": "r²SCAN+rVV10", "program": "our DFT code", "energy_above_hull_meV_per_atom": 179, "magnetic_order": "none"}, "notes_on_the_results": {"notes": ["The basins leave out 3% of the cell, where the density is under 0.001 electrons per bohr³.", "The remaining notes are on the crystal's structure and ground state.", "Its volume ends 7% smaller and its cell's c ends 7% shorter than in the measured structure from which it began. The calculation leaves out thermal and zero-point expansion."]}, "run_times": {"this_property": ["Our DFT code, r²SCAN+rVV10 single point with Bader charges (76 atoms, 64 k-points): 32 s on 16 vCPUs (AMD EPYC)."]}}